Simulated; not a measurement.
{"formula": "Hf3ZrAs2P2", "space_group": "P3m1", "property": "optical response and colour of a metal", "method": {"name": "r²SCAN", "program": "dft", "known_error": "In our tests on 21 metals, its reflectance near 633 nm missed the measured one by 4 percentage points in the median, but by 19 to 28 in copper, TiN and AuAl₂, and in an earlier test by 38 in VN."}, "notes": ["The spectrum is that of independent particles, without local fields or spin–orbit coupling. The free electrons' damping isn't calculated, but taken as 0.1 eV. The transitions between bands are smeared by 0.1 eV, and their lifetimes, which would smooth peaks and dips, are left out.", "A reflectance is a flat surface's at normal incidence, and the colour is that of its mirror reflection in daylight. They and ε are means over polarisations. The film is free-standing and has that mean ε, and the sunlight is AM1.5G. The sphere is far smaller than the wavelength, and a value for a range is a mean over photon energy.", "The lowest plasmon is taken as the first energy at which ε₁ rises through zero with an ε₂ under 2, or under 5 if that zero is sharp. The strongest peak of energy loss can lie far higher. Over 8 eV ε₁ often grazes zero, so the plasmon can be many eV wide, and another zero could have counted. Its energy hasn't been tested against measurement."], "values": {"unscreened_plasma_energy_of_free_electrons_eV": 3.08, "least_unscreened_plasma_energy_over_polarisations_eV": 2.39, "polarisation_of_plasmon_and_onset": "across c", "lowest_plasmon_eV": 19.35, "interband_onset_eV": null, "reflectance_percent": {"450 nm": 44, "550 nm": 47, "633 nm": 48, "650 nm": 49}, "permittivity_at_633_nm": {"ε1": 3.0, "ε2": 16}, "interband_ε2": {"0.5 eV": 50, "0.75 eV": 40, "1 eV": 34, "1.25 eV": 29, "1.5 eV": 24, "2 eV": 16, "3 eV": 11, "5 eV": 9.9}, "colour_CIELAB": {"L*": 74, "a*": -1, "b*": 3, "C*": 3}, "sunlight_absorbed_by_an_opaque_piece_percent": 46, "daylight_through_a_10_nm_film_percent": 26, "width_of_hyperbolic_range_eV": 0.0, "absorption_of_a_small_sphere_in_water_um2_per_um3": {"400 to 700 nm": 16, "700 to 1350 nm": 5.3}, "mean_interband_ε2_from_800_to_2500_nm": 34}, "structure": {"cell": {"a": 3.727, "c": 12.573}, "sites": [["Hf", "1a", 0, 0, 0], ["Hf", "1a", 0, 0, 0.2748], ["Hf", "1b", "1/3", "2/3", 0.4977], ["Zr", "1b", "1/3", "2/3", 0.7755], ["As", "1a", 0, 0, 0.6342], ["As", "1b", "1/3", "2/3", 0.1377], ["P", "1c", "2/3", "1/3", 0.3862], ["P", "1c", "2/3", "1/3", 0.89]], "relaxed_in": "r²SCAN", "starting_structure": "a calculated one from the Open Quantum Materials Database"}, "ground_state": {"method": "r²SCAN", "program": "dft", "energy_above_hull_meV_per_atom": 0, "magnetic_order": "none"}, "notes_on_the_results": {"notes": ["The free electrons' plasma energy is 3.08 eV (3.4 across c and 2.4 along c). The plasmon is given for light polarised across c, where the crystal conducts best. That polarisation's ε₁ first rises through zero at 1.99 eV, but with an ε₂ of 12 that is too damped to count as a plasmon. The lowest zero that is sharp, or has little loss, is the plasmon at 19.35 eV.", "Up to 8 eV, the mean ε₂ of the transitions between bands has a local peak of 14 at 3.7 eV. For light polarised across c, the ε₂ of the transitions between bands is already over 1 at 0.3 eV, the lowest energy that is looked at, so no onset is given. A clear window, in which it stays under 1 just above the plasmon, is looked for only where the plasmon lies under 5 eV.", "At 633 nm, by axis, ε is −0.37 + 12i across c and 9.8 + 25i along c. Depending on the polarisation, it reflects 46% across c and 53% along c, a contrast of 7 points.", "The absorption of a small sphere of it in water has no strong, clear peak between 0.5 and 5 eV, but rises to 49 μm² per μm³ by 5 eV. The sphere's plasmon needs ε₁ near −3.5 and a small ε₂.", "From 0.40 eV to 1.98 eV, ε₁ is negative for one polarisation and positive for another, and that is the widest of several such stretches. But to count as hyperbolic it has to be larger in size than ε₂ in both, and no such range is 0.05 eV wide. Within that stretch it comes nearest at 1.60 eV, where ε is −8.2 + 19i across c and 13 + 25i along c."]}, "run_times": {"this_property": ["r²SCAN single point with independent-particle optics (8 atoms, 576 k-points, 133 bands, k·p interpolation between the k-points): 2.1 min on 4 vCPUs (AMD EPYC)."]}}